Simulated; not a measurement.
{"fragment": "BHOC(CH3)(CHC(CH3)(O))", "formula": "BC5H8O2", "face": "Ir(111)", "about": "Part of a network of reactions for the thermal atomic layer deposition of Ir on itself. The slab was cut from the crystal at rev-vdW-DF2's lattice (a = 3.859 Å), and is 11.1 Å thick, with its lowest 67% of atoms held. In rev-vdW-DF2's tests of this slab with Cl, CO and an adatom, a finer k-mesh than the energies' moved an energy of adsorption by up to 0.02 eV (1.0%), a wider cell (where the site was the same) by 0.05 eV (2.3%), and more held layers by 0.06 eV (2.9%), where the percentages are of those energies' mean size.", "method": "Plane-wave PAW DFT. rev-vdW-DF2 made the structures and vibrations, from starts that learned potentials proposed, and r²SCAN+rVV10, optB88-vdW and RPBE are single points on those structures. optB88-vdW is close kin to rev-vdW-DF2, so their agreement shows little, and RPBE has no dispersion, so it binds large fragments too weakly. A star marks what is adsorbed. Each fragment is alone in its cell on a clean face, where a film that grows is crowded and rough. Energies are electronic, with no zero-point energy unless they say so. The slab is Ir96, with its lowest 64 atoms held, in a cell of 1.03 nm² by 30 Å, with a dipole correction. Its k-mesh is 2×2 shifted for structures and 3×3 shifted for energies, which are extrapolated from a Gaussian smearing of 0.2 eV. Each energy had a search for lower electronic states. rev-vdW-DF2's also tested for a magnet, and the other methods have spin only where it found one. Free molecules and solids were relaxed in rev-vdW-DF2 too, in cells and meshes of their own, and each method has one cutoff for them and the slab. Atoms count as bonded within 1.22 times the sum of their covalent radii plus 0.1 Å, and hollows of different stacking aren't told apart. Wavenumbers are with the slab held still, so by the reduced mass the stretch of a bond to one of its atoms is too low, by up to about half where that atom is much the lighter.", "search": "The learned potential PET-MAD relaxed 112 starts, which were made by docking it at random sites. It then tried 96 changes to the lowest. Another learned potential relaxed 144 more starts. DFT relaxed 5 of the proposed structures.", "known_errors": ["Against 9 binding energies of H, O and small molecules on Ru, Rh and Ir, derived from measurements, the mean absolute error was 0.33 eV (29% of the mean size) in rev-vdW-DF2, 0.49 (43%) in r²SCAN+rVV10, 0.33 (29%) in optB88-vdW and 0.29 (25%) in RPBE. In rev-vdW-DF2, all of them were too strong. RPBE's error is mostly that of NH₃ and two alkanes, which it binds too weakly or not at all. In rev-vdW-DF2, 7 differences between them of over 0.2 eV (0.61 on average) were 25% off, and 100% had the right sign. So rev-vdW-DF2 missed our pass mark (0.2 eV and 25%, with differences under 50% off and 85% right in sign). Trends between faces are barely tested. No measured case had a halogen, a precursor or a large ligand, or was on Mo or a compound.", "A random 75 early fragments were searched again, about three times as hard and from another seed. In rev-vdW-DF2 that found a state over 0.1 eV lower (3% of a mean formation energy) in 6 of them, by at most 0.8 eV. The larger ones among them had had about 50 to 65 starts on PET-MAD, where later ones have 112."], "first_starts_that_became_something_else_on_PET-MAD": {"BOC(CH3)(CHC(CH3)(O))* + H*": 75, "cyclo[BC(CH3)(CHC(CH3)(O))O]* + H*": 6, "cyclo[BHOC(CH3)CHC(CH3)O]*": 5, "[CH3][C]([O])[CH]1[BH]2[O][C]21[CH3]*": 1, "others": 1}, "formation_energy_eV": {"reaction": "BH3(g) + 2 H2O(g) + 5 CH4(g) → BHOC(CH3)(CHC(CH3)(O))* + 9.5 H2(g)", "rev-vdW-DF2": 1.93, "r²SCAN+rVV10": 2.2, "optB88-vdW": 1.87, "RPBE": 4.8, "range": "2.93 eV, 109% of their mean size (0.33 eV without RPBE)", "signs": "agree"}, "in_rev-vdW-DF2": {"bonded": "B to 1 Ir; C to 1 Ir (×2); O to 1 Ir", "bonds_to_the_slab_Å": {"B1–Ir(s)": [2.08], "C4–Ir(s)": [2.1], "C9–Ir(s)": [2.19], "O16–Ir(s)": [2.13]}, "own_bonds_Å": {"B1–H2": 1.21, "B1–O3": 1.36, "O3–C4": 1.44, "C4–C5": 1.52, "C4–C9": 1.55, "C9–C11": 1.46, "C11–C12": 1.49, "C11–O16": 1.27}, "bader_charge_e": -0.06, "bader_charges_e": {"B1": 1.55, "O3": -1.3, "C4": 0.36, "C5": 0.03, "C9": -0.11, "C11": 0.8, "C12": 0.01, "O16": -1.06}, "work_function_eV": {"clean": 5.75, "with_it": 4.77}, "d_band_centre_of_the_bonded_atoms_when_clean_eV": -2.13, "largest_move_of_a_slab_atom_Å": 0.14, "wavenumbers_cm-1": "52 100 104 105 133 181 229 238 273 287 306 351 373 456 499 511 526 610 649 715 736 840 914 954 981 988 992 1036 1057 1083 1189 1218 1315 1339 1344 1395 1398 1414 1417 1482 2477 2899 2943 2966 2989 2994 2999 3057", "poses_and_their_eV_above_it_on_the_structures_mesh": [["B to 1 Ir; C to 1 Ir (×2); O to 1 Ir", 0.0], ["B to 1 Ir; C to 1 Ir (×2); C to 2 Ir; H to 1 Ir; O to 1 Ir", 0.08], ["B to 1 Ir; C to 1 Ir (×3); O to 1 Ir", 0.12]], "structure_Å": "B1 0.00 0.00 2.16; H2 0.54 -0.78 2.91; O3 -0.73 0.97 2.78; C4 -1.45 2.04 2.13; C5 -1.06 3.30 2.90; H6 0.00 3.53 2.76; H7 -1.25 3.13 3.97; H8 -1.65 4.16 2.56; C9 -2.99 1.84 2.18; H10 -3.47 2.64 2.74; C11 -3.40 0.52 2.64; C12 -4.33 0.37 3.79; H13 -4.65 -0.67 3.90; H14 -5.20 1.03 3.64; H15 -3.83 0.71 4.71; O16 -2.93 -0.53 2.11; Ir(s) 0.31 -0.35 0.14; Ir(s) -1.05 2.05 0.06; Ir(s) -3.77 2.00 0.14; Ir(s) -2.44 -0.43 0.05"}, "doubts": ["Some of these results are doubtful; see the notes after them."], "notes_on_the_results": {"doubts": ["In DFT 2 of its 5 starts didn't stay whole, and the lowest of those became cyclo[BC(CH3)(CHC(CH3)(O))O]* + H*, so this minimum may be a high and short-lived one, whose energy is no guide to how strongly the face binds it."]}, "run_times": ["a search for a fragment's poses with the learned potential PET-MAD (112 atoms): 1,118 s on 16 vCPUs (AMD EPYC).", "relaxations with a learned potential, and not DFT (112 atoms): 28 s on one shared H100.", "rev-vdW-DF2 relaxation of a slab, 6 runs (96 to 112 atoms): 58 to 769 s each on 16 vCPUs (AMD EPYC).", "rev-vdW-DF2 single point on a slab, with a search for lower electronic states, 4 runs (96 to 112 atoms): 37 to 834 s each on 16 vCPUs (AMD EPYC).", "r²SCAN+rVV10 single point on a slab, with a search for lower electronic states, 2 runs (96 to 112 atoms): 276 to 362 s each on 16 vCPUs (AMD EPYC).", "optB88-vdW single point on a slab, with a search for lower electronic states, 2 runs (96 to 112 atoms): 70 to 127 s each on 16 vCPUs (AMD EPYC).", "RPBE single point on a slab, with a search for lower electronic states, 2 runs (96 to 112 atoms): 52 to 103 s each on 16 vCPUs (AMD EPYC).", "rev-vdW-DF2 force constants of an adsorbate by finite differences in the DFT code, 3 runs (112 atoms): 993 to 1,299 s each on 16 vCPUs (AMD EPYC)."]}